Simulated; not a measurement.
{"formula": "KCdPaCl6", "space_group": "P-31c", "property": "relaxed structure and formation energy", "method": {"name": "r²SCAN+rVV10", "program": "dft", "known_error": "On compounds of Pa to Cm in our tests, with or without rVV10, it missed over 50 measured formation enthalpies by 0.07 to 0.08 eV per atom and 147 volumes by 2.2% on average. Its competing phases and elements may have used any of our builds. Put on one zero, their energies agreed within 0.13 meV per atom in nine of ten, but about one magnetic run in fifty ended in another state."}, "notes": ["The values with spin–orbit coupling rest on a further run, with no atom moved and the spins started along c. All the others leave it out. With Pa to Cm we haven't tested the coupling's effect on the formation energy against measurement, and it can differ much between functionals and between programs.", "The hull is built from a list of measured and predicted phases of these elements, in the same method. Most of those were relaxed by a learned potential and then loosely by DFT, which in a few left the potential's cell as it was.", "In our tests the cohesive energies of Th to Cm missed by up to 1 eV per atom.", "The formation energy is relative to bcc K, hcp Cd, tetragonal Pa and Cl₂ molecules.", "Our list of phases has no other structure of this formula, so none was compared.", "Few compounds of Pa have been made, so a missing competing phase is likelier than usual.", "A partly filled 5f shell has several states in r²SCAN, and a calculation can end in one that is up to 0.1 eV per atom above the lowest, with another gap and another ranking of the magnetic orders.", "The moments on protactinium are the spins alone, without the orbital moment, which opposes the spin and is usually as large or larger. The real moments on protactinium, and their order, may be quite different, or they may vanish.", "Protactinium has no stable isotope, so this crystal is radioactive.", "r²SCAN+rVV10 can choose the wrong magnetic order, or give one to a crystal that really has none."], "caution": "Some of these results are doubtful; see the notes after them.", "structure": {"cell": {"a": 7.436, "c": 11.594}, "sites": [["K", "2c", "1/3", "2/3", 0.25], ["Cd", "2b", 0, 0, 0], ["Pa", "2d", "2/3", "1/3", 0.25], ["Cl", "12i", 0.0443, 0.3637, 0.6207]], "relaxed_in": "r²SCAN+rVV10", "before_relaxation": {"source": "a calculated one from the Alexandria database", "space_group": "P-31c", "cell": {"a": 7.894, "c": 14.589}, "sites": [["K", "2c", "1/3", "2/3", 0.25], ["Cd", "2b", 0, 0, 0], ["Pa", "2d", "2/3", "1/3", 0.25], ["Cl", "12i", 0.0616, 0.4055, 0.6487]]}}, "values": {"formation_energy_eV_per_atom": -1.89, "energy_above_hull_meV_per_atom": 157, "cohesive_energy_eV_per_atom": 3.78, "band_gap_eV": 0.26, "gap_is_direct": false, "least_direct_gap_eV": 0.92, "density_g_per_cm3": 3.56, "volume_Å3_per_atom": 30.84, "magnetic_order": "ferromagnetic", "kind_of_order_is_decided_in_this_method": true, "net_moment_μB_per_formula_unit": 2.0, "formation_energy_with_spin_orbit_eV_per_atom": -1.886, "band_gap_with_spin_orbit_eV": 0.23, "dimensions_of_bonding": 3, "is_polar": false, "nearest_neighbours_Å": {"Pa–Cl": 2.66, "Cd–Cl": 2.91, "K–Cl": 3.09}, "neighbours": {"K": "6 Cl at 3.09 Å [KCl₆ octahedron, angles 76 to 98°]", "Cd": "6 Cl at 2.91 Å [CdCl₆ octahedron, angles 81 to 99°]", "Pa": "6 Cl at 2.66 Å [PaCl₆ octahedron]", "Cl": "1 Pa at 2.66 Å, 1 Cd at 2.91 Å and 1 K at 3.09 Å"}, "lowest_mixture_of_other_formulas": [{"formula": "PaCl4", "space_group": "I4_1/a", "share_of_atoms": 0.417, "formation_energy_eV_per_atom": -2.297, "structure_is_by_analogy": true}, {"formula": "KCdCl3", "space_group": "Pnma", "share_of_atoms": 0.278, "formation_energy_eV_per_atom": -1.818, "structure_is_from": "the Materials Project"}, {"formula": "K2PaCl6", "space_group": "P2_1/c", "share_of_atoms": 0.25, "formation_energy_eV_per_atom": -2.341, "structure_is_from": "Alexandria"}, {"formula": "Cd", "share_of_atoms": 0.056}], "energy_above_that_mixture_meV_per_atom": 157}, "notes_on_the_results": {"notes": ["DFT reaches this structure both by itself and after a learned potential has taken the relaxation's first steps. No distortion of lower symmetry was looked for, except any that an order of spins or orbitals brings, so the crystal may be unstable against one.", "The crystal's relaxation moved far from the starting structure.", "Through its 6 Cl, Cd shares corners with 6 Pa. Through its 6 Cl, Pa shares corners with 6 Cd. That count leaves out K.", "The PaCl₄ in the mixture lies 2 meV per atom below a measured form, which is in space group I4_1/amd (COD 4031206).", "The band gap runs from the top of the valence bands at Γ in the majority spin to the bottom of the conduction bands at Γ in the other. The least direct gap within one spin lies at Γ. r²SCAN puts the filled 5f levels of protactinium too high and the empty ones too low, so the real gap may be much wider than r²SCAN's, as it was by 1.5 to 2 eV in our tests of three dioxides.", "Spin–orbit coupling changes the gap by at most a third, and on average narrows the direct gaps by under a third of the least one, so the bands are taken not to be inverted by it."]}, "run_times": {"relaxation_and_ground_state": ["The learned potential PET-MAD, first guess at the structure, which DFT may not use (18 atoms): 12 s on 4 vCPUs (AMD EPYC).", "r²SCAN+rVV10 single point, 12 runs (18 atoms): from 7 s (24 k-points, light settings) to 36 s (24 k-points, spin-polarised, light settings) on 4 vCPUs (AMD EPYC), summing to 2.9 min.", "r²SCAN+rVV10 single point, 21 runs: from 5 s (18 atoms, 48 k-points, spin-polarised, light settings) to 33 s (36 atoms, 24 k-points, spin-polarised, light settings) on 16 vCPUs, summing to 5.5 min.", "r²SCAN+rVV10 relaxation, 16 runs: from 7 s (18 atoms, 81 k-points, 2 steps) to 90 s (18 atoms, 81 k-points, spin-polarised, 9 steps) on 16 vCPUs, summing to 8.6 min.", "r²SCAN+rVV10 single point with band energies, 3 runs (18 atoms, spin-polarised): from 14 s (24 k-points, bands at 13 k-points) to 34 s (96 k-points, bands at 50 k-points) on 16 vCPUs (Intel Xeon), summing to 78 s.", "r²SCAN+rVV10+SOC single point with band energies, 2 runs (18 atoms, 24 k-points): 19 s (bands at 13 k-points) and 22 s (with a search for the band edges over many further k-points) on 16 vCPUs (AMD EPYC).", "Together these used 4.5 vCPU-hours."]}}